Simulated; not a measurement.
{"formula": "Ca2NiC2", "space_group": "C2/c", "property": "band gap", "method": {"name": "HSE06, without phonons or spin–orbit coupling", "program": "dft", "known_error": "In our tests HSE06 closed several narrow gaps, of up to 0.3 eV, and an optical one of 0.75 eV. A zero can also be false where the real crystal has a lower symmetry."}, "structure": {"cell": {"a": 12.393, "b": 4.494, "c": 7.703, "beta": 127.25}, "sites": [["Ca", "8f", 0.1336, 0.229, 0.2151], ["Ni", "4e", 0, 0.7187, 0.25], ["C", "8f", 0.1832, 0.2686, 0.9311]], "relaxed_in": "r²SCAN", "starting_structure": "a calculated one from the Alexandria database"}, "values": {"band_gap_eV": 0.0}, "ground_state": {"method": "r²SCAN", "program": "dft", "energy_above_hull_meV_per_atom": 58, "band_gap_eV": 0.0, "magnetic_order": "none"}, "run_times": {"this_property": ["HSE06 single point with band energies (10 atoms, 108 k-points, bands at 10 k-points): 4.0 min on 16 vCPUs (AMD EPYC)."]}}